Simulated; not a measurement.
{"material": "amorphous HfAl₂O₅", "defect": "V in place of Hf", "method": "These results are calculated by density functional theory, in the hybrid HSE06 unless a key names another functional. The film is modelled by 6 periodic cells, with no surface, which were chosen from 8 for a low energy and a wide gap. First the learned potential PET-MAD-S 1.6 quenched them from the melt at about 70 K/ps, with springs to keep hot anions from pairing. r²SCAN then aged each by keeping whichever of over 100 local disturbances lowered it, and r²SCAN+rVV10 relaxed it to zero stress. Plain r²SCAN then relaxed its atoms once more. Each site is a random Hf atom of a cell. The film only relaxes about the defect, and isn't melted or annealed with it, so an impurity that was there during growth may be bonded otherwise. Our plane-wave PAW DFT code relaxed each charge at fixed volume and spin, first in r²SCAN (500 eV) from distorted starts and from the neighbouring charges' structures, and then in HSE06 (450 eV) from the best of those, at the k-point (¼, ¼, ¼), with Γ too for the band edges. Spin–orbit coupling and zero-point motion are left out. Charged cells have Kumagai and Oba's correction, and vertical levels that of Gake et al., both in our own code, with the film's dielectric constants from perturbation theory in r²SCAN, at Γ in one to three of its cells.", "known_error": "In our tests, mostly on vacancies, H and main-group guests in oxides and nitrides, a site's thermodynamic level in HSE06 moved by 0.05 eV in VASP at the same structures (root mean square), by 0.2 in a cell four times as large, and by 0.2 with 60% more starts, which moved a mean of six sites by 0.1. Most hardly moved, and a few by 1 eV or more. Those starts moved HSE06's vertical levels by 0.4 eV, and formation energies in both HSE06 and r²SCAN by 0.2, apart from two sites in Si₃N₄. Where we compared them, HSE06's gaps of such cells lay from about 1.5 eV under measured ones (SiO₂ and AlN) to about 1 over (Nb₂O₅), so whether a level near an edge is in a real film's gap isn't settled.", "check_against_measurements": "In HSE06, eleven vertical levels in amorphous oxides were 0.9 eV from measured absorption, photoemission and detrapping energies (root mean square), which misses our bar of 0.6, though an absorption also has the attraction that these leave out. The error in a change was 1.2 eV, against 2.1 for predicting none. HSE06's thermodynamic levels in two silicate glasses failed against redox potentials in melts: under 80% of pairs were in order, and changes were worse than predicting none. A melt compensates each charge and these cells don't, and the errors follow the defect's charge, by about 1 eV for each unit.", "definitions": "A level is the Fermi level at which two relaxed charges are equal in energy, whatever barrier lies between them. A vertical level keeps the atoms of its first charge, and has no attraction between electron and hole. Each method's edges are its own highest filled and lowest empty levels of the same cell with nothing added. They can be tail states, and they and the film's own traps can lie on the miscoordinated atoms that a fast quench leaves. U is the level at which a charge gains an electron less that at which it loses one. It is given only at sites where every carrier is on or beside the defect, and the spin on the V changes in both steps with no bond between anions made or broken, so its mean needn't be the difference of the mean levels. A carrier counts as spread if under about half of it lies in a sphere of 15 atoms' volume. So small a cell can't hold a shallow, hydrogen-like state. A state with no unpaired electron is spin-restricted. Each method has its own state of each charge, which is the lowest that it found, except that one with a spread carrier has to be 0.7 eV lower to count, and one with a carrier trapped elsewhere 0.5 eV. Charges that weren't tried can be lower, as the film itself can trap further carriers. A bond is any contact within 0.45 Å of the covalent radii's sum that no third atom bridges at over 80°. Formation energies have the Fermi level at the method's own valence edge, and exchange atoms with bcc V and hcp Hf. They leave out what the glass itself gained, where undoing the defect shows a gain. If the V held all the change, its formal valence would be the charge plus 4.", "charges_tried": ["+1", "0", "−1", "−2"], "sites": 6, "levels": [{"charges": "+1/0", "above_valence_edge_in_hse06_ev": {"mean": 1.86, "standard_deviation": 0.37, "sites": 6}, "below_conduction_edge_in_hse06_ev": {"mean": 3.87, "standard_deviation": 0.2, "sites": 6}, "above_valence_edge_by_site_in_hse06_ev": [2.36, 2.23, 1.86, 1.42, 1.68, 1.61], "above_valence_edge_in_r2scan_ev": {"mean": 1.54, "standard_deviation": 0.32, "sites": 6}}, {"charges": "0/−1", "above_valence_edge_in_hse06_ev": {"mean": 2.8, "standard_deviation": 0.42, "sites": 6}, "below_conduction_edge_in_hse06_ev": {"mean": 2.93, "standard_deviation": 0.26, "sites": 6}, "above_valence_edge_by_site_in_hse06_ev": [3.55, 2.82, 2.72, 2.44, 2.84, 2.4], "above_valence_edge_in_r2scan_ev": {"mean": 2.34, "standard_deviation": 0.39, "sites": 6}}, {"charges": "−1/−2", "above_valence_edge_in_hse06_ev": {"mean": 4.73, "standard_deviation": 0.16, "sites": 6}, "below_conduction_edge_in_hse06_ev": {"mean": 1.0, "standard_deviation": 0.13, "sites": 6}, "above_valence_edge_by_site_in_hse06_ev": [4.88, 4.89, 4.81, 4.5, 4.57, 4.7], "above_valence_edge_in_r2scan_ev": {"mean": 3.98, "standard_deviation": 0.16, "sites": 6}}], "vertical_levels": [{"from_charge": "+1", "to_charge": "0", "above_valence_edge_in_hse06_ev": {"mean": 3.36, "standard_deviation": 0.7, "sites": 6}, "below_conduction_edge_in_hse06_ev": {"mean": 2.37, "standard_deviation": 0.54, "sites": 6}, "above_valence_edge_by_site_in_hse06_ev": [3.92, 4.35, 3.55, 2.56, 3.04, 2.74]}, {"from_charge": "0", "to_charge": "+1", "above_valence_edge_in_hse06_ev": {"mean": 0.49, "standard_deviation": 0.16, "sites": 6}, "below_conduction_edge_in_hse06_ev": {"mean": 5.24, "standard_deviation": 0.16, "sites": 6}, "above_valence_edge_by_site_in_hse06_ev": [0.8, 0.44, 0.44, 0.36, 0.39, 0.51]}, {"from_charge": "0", "to_charge": "−1", "above_valence_edge_in_hse06_ev": {"mean": 4.29, "standard_deviation": 0.52, "sites": 6}, "below_conduction_edge_in_hse06_ev": {"mean": 1.44, "standard_deviation": 0.37, "sites": 6}, "above_valence_edge_by_site_in_hse06_ev": [5.23, 4.43, 4.04, 3.73, 4.34, 3.99]}, {"from_charge": "−1", "to_charge": "0", "above_valence_edge_in_hse06_ev": {"mean": 1.4, "standard_deviation": 0.19, "sites": 6}, "below_conduction_edge_in_hse06_ev": {"mean": 4.33, "standard_deviation": 0.1, "sites": 6}, "above_valence_edge_by_site_in_hse06_ev": [1.73, 1.42, 1.47, 1.29, 1.31, 1.17]}, {"from_charge": "−1", "to_charge": "−2", "above_valence_edge_in_hse06_ev": {"mean": 6.06, "standard_deviation": 0.2, "sites": 6}, "below_conduction_edge_in_hse06_ev": {"mean": -0.33, "standard_deviation": 0.22, "sites": 6}, "above_valence_edge_by_site_in_hse06_ev": [6.14, 6.34, 6.0, 6.18, 5.78, 5.91], "notes_on_hse06": ["At all 6 sites it lies within the conduction band."]}, {"from_charge": "−2", "to_charge": "−1", "above_valence_edge_in_hse06_ev": {"mean": 3.34, "standard_deviation": 0.24, "sites": 6}, "below_conduction_edge_in_hse06_ev": {"mean": 2.39, "standard_deviation": 0.13, "sites": 6}, "above_valence_edge_by_site_in_hse06_ev": [3.64, 3.42, 3.51, 2.96, 3.3, 3.21]}], "u_by_charge_in_hse06_ev": {"0": {"mean": 0.94, "standard_deviation": 0.23, "sites": 6}, "−1": {"mean": 1.93, "standard_deviation": 0.35, "sites": 6}}, "states_in_hse06": [{"charge": "+1", "sites_where_it_is_the_lowest_of_the_charges_tried_somewhere_in_the_gap": 6, "sites_by_unpaired_electrons": {"0": 6}, "bonds_of_the_added_V": {"O": {"mean_number": 5.7, "mean_length_angstrom": 1.91}}, "formation_energy_in_r2scan_ev": {"mean": 2.36, "standard_deviation": 0.78, "sites": 6}}, {"charge": "0", "sites_by_where_its_carriers_lie": {"on or beside the defect": 6}, "sites_where_it_is_the_lowest_of_the_charges_tried_somewhere_in_the_gap": 6, "sites_by_unpaired_electrons": {"1": 6}, "sites_by_element_with_most_spin": {"V": 6}, "spin_on_the_added_V_where_the_state_has_unpaired_electrons": {"mean": 0.99, "standard_deviation": 0.01, "sites": 6}, "bonds_of_the_added_V": {"O": {"mean_number": 6.0, "mean_length_angstrom": 2.0}}, "formation_energy_in_r2scan_ev": {"mean": 3.9, "standard_deviation": 0.5, "sites": 6}}, {"charge": "−1", "sites_by_where_its_carriers_lie": {"on or beside the defect": 6}, "sites_where_it_is_the_lowest_of_the_charges_tried_somewhere_in_the_gap": 6, "sites_by_unpaired_electrons": {"2": 6}, "sites_by_element_with_most_spin": {"V": 6}, "spin_on_the_added_V_where_the_state_has_unpaired_electrons": {"mean": 1.86, "standard_deviation": 0.01, "sites": 6}, "bonds_of_the_added_V": {"O": {"mean_number": 6.2, "mean_length_angstrom": 2.09}}, "formation_energy_in_r2scan_ev": {"mean": 6.24, "standard_deviation": 0.23, "sites": 6}}, {"charge": "−2", "sites_by_where_its_carriers_lie": {"on or beside the defect": 6}, "sites_where_it_is_the_lowest_of_the_charges_tried_somewhere_in_the_gap": 6, "sites_by_unpaired_electrons": {"3": 6}, "sites_by_element_with_most_spin": {"V": 6}, "spin_on_the_added_V_where_the_state_has_unpaired_electrons": {"mean": 2.68, "standard_deviation": 0.03, "sites": 6}, "bonds_of_the_added_V": {"O": {"mean_number": 5.8, "mean_length_angstrom": 2.17}}, "formation_energy_in_r2scan_ev": {"mean": 10.22, "standard_deviation": 0.24, "sites": 6}}], "film": {"cells": 6, "atoms_in_a_cell": {"Al": 28, "Hf": 14, "O": 70}, "atoms_of_all_its_cells_by_number_of_bonds_in_r2scan": {"Al": {"4": 67, "5": 84, "6": 17}, "Hf": {"5": 4, "6": 35, "7": 39, "8": 6}, "O": {"2": 12, "3": 315, "4": 93}}, "density_in_r2scan_rvv10_g_per_cm3": 5.79, "static_dielectric_constant_in_r2scan": 13.41, "electronic_dielectric_constant_in_r2scan": 3.41, "gap_in_hse06_ev": 5.73, "gap_in_r2scan_ev": 4.59, "cells_found_to_trap_one_hole_stably_with_nothing_added_in_hse06": "6 of 6", "level_of_that_hole_above_valence_edge_in_hse06_ev": {"mean": 0.83, "standard_deviation": 0.22, "sites": 6}, "cells_found_to_trap_one_electron_stably_with_nothing_added_in_hse06": "6 of 6", "level_of_that_electron_above_valence_edge_in_hse06_ev": {"mean": 5.22, "standard_deviation": 0.3, "sites": 6}}, "run_times": ["a batch of r²SCAN relaxations in our DFT code, 91 runs (112 atoms): 14 to 864 s each on 16 vCPUs (AMD EPYC).", "a batch of r²SCAN single points in our DFT code, 6 runs (112 atoms): 10 to 14 s each on 16 vCPUs (AMD EPYC).", "a batch of HSE06 relaxations in our DFT code, 37 runs (112 atoms): 96 to 1,214 s each on 16 vCPUs (AMD EPYC).", "a batch of HSE06 single points in our DFT code, 12 runs (112 atoms): 27 to 1,842 s each on 16 vCPUs (AMD EPYC)."]}